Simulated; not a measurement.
{"material": "amorphous SiO₂/largely crystalline HfO₂ with an oxide layer of 75% Ho and 25% U", "family": "dipole layers between amorphous silica and largely crystalline hafnia", "design": {"dopant": "U", "codopant": "Ho", "share": 75}, "added_cations_1e14_per_cm2": {"Ho": 5.44, "U": 1.81}, "method": "Learned potentials made this structure. NEP89 quenched the two films, and PET-MAD relaxed them, and then, with every mass set to 25 u, melted the middle of the stack at 5000 K, held it at 3200 K for 4.5 ps, cooled it to 1400 K in 9 ps and then to 100 K, and relaxed it. r²SCAN in our DFT code at 500 eV (PAW, Γ point, dipole correction) then relaxed it for up to 12 steps, towards 0.12 eV/Å. Atoms tagged 0 stayed where the potentials put them, and those tagged 2 moved as one body. The undoped stacks' and crystalline oxides' values were calculated beforehand in our DFT code, with the same PAW files. A threshold shift is the vacuum step of a blank, which is the same stack with a layer of HfO₂, less this stack's. The learned potential is poor for open 4f shells, so it melted Y in place of Ho, and only the DFT relaxation tells the two apart. There Ho is trivalent, with its 4f electrons held in the core, so their levels are left out of the gap.", "check_against_measurements": "This method missed its check: for six elements, differences between mean shifts were 0.32 V off, where 0.25 was allowed and predicting no change gives 0.44. That supports a large change's direction, and not its size. The other quantities are unchecked. No measured shift was compared for Ho. No measured shift was compared for U.", "limits": "There is no silicon channel, gate metal or fixed charge, and the layer was put at the interface by hand. The potentials have no explicit long-range electrostatics. PET-MAD's energies favour large dipoles more than r²SCAN's do, so it probably exaggerates differences between layers. The slab's free faces can set its gap. The melt's height is fixed by an assumed volume for each oxide, which the added thickness mostly repeats.", "note": "This is one small glass. Its step scatters from glass to glass by 0.6 to 1.2 V, depending on the layer, so only the mean of many is a prediction. A state's shares are as our DFT code divides it among the atoms, and another division would give other shares.", "caution": "Some of these results are doubtful; see the notes after them.", "zero_of_the_shifts": "The blank only adds HfO₂ to HfO₂, which should shift nothing, yet its vacuum step lies 0.26 ± 0.05 V from that of the stack with no layer, for an unknown cause. So the zero of these shifts is unsure by about that much, and those from the blank were mostly more negative than the measured ones. This layer's mean shift is negative from the blank and positive from the stack with no layer, so the calculation doesn't show which way it moves a threshold.", "threshold_shift_of_all_cells_V": {"mean": -0.225, "standard_error": 0.073, "cells": 126, "mean_from_the_stack_with_no_layer": 0.042}, "r2SCAN": {"vacuum_step_hafnia_less_silica_eV": -0.735, "slab_gap_eV": 1.421, "highest_filled_state_shares": {"O": 0.91, "Si": 0.04, "Hf": 0.0, "Ho": 0.02, "U": 0.03}, "lowest_empty_state_shares": {"O": 0.09, "Si": 0.0, "Hf": 0.0, "Ho": 0.0, "U": 0.9}, "threshold_shift_V": -0.436, "largest_force_left_eV_per_angstrom": 0.069, "dopants": {"Ho": {"effective_coordination_number": 5.15, "oxygen_bond_angstrom": 2.24, "share_of_its_oxygens_on_Si": 0.5, "share_of_its_oxygens_on_Hf": 0.39}, "U": {"effective_coordination_number": 3.93, "oxygen_bond_angstrom": 1.981, "share_of_its_oxygens_on_Si": 0.4, "share_of_its_oxygens_on_Hf": 0.2}}, "Si_O_Si_bridges": 42, "oxygens_on_one_Si": 12, "O_O_bonds": 0}, "structure_from_the_learned_potentials": {"cell_angstrom": [10.5, 10.5, 29.0], "elements": "O O O O O Si Si O O O O O O O Si O O Si O O O Si Si Si Si O O Si O O O Si O Si O O O O O O O Si O O O Si O Si O O Si Si O O Si O Si O O Si Si O O O Si O Si O O Si O Si Hf Hf Hf Hf Hf O O O O Hf O O Hf O Hf Hf Hf O O O O Hf O Hf O O O O O O O O O O O O O O O Hf Hf O Hf O Hf O O O Hf O Hf O O O O Hf O Hf O Hf Hf Hf O O O O O O O O O Hf O O Ho O O O O O O O O Ho Ho O Ho O Ho O O Ho U U O", "tags": "11101111001111100001111010001011000001101101100001000001001011000110000121212121212221212211122211122221221121121221221211112211111121221221221111111111111111111111111", "positions_angstrom": [[2.074, 9.413, 13.199], [2.205, 7.112, 10.011], [1.926, 4.089, 9.715], [6.349, 4.383, 5.559], [6.92, 8.829, 9.226], [3.312, 9.014, 12.205], [2.666, 6.257, 11.35], [4.705, 9.325, 12.915], [3.03, 7.819, 5.912], [0.044, 4.913, 8.29], [10.184, 0.317, 9.776], [8.249, 4.821, 10.819], [8.119, 10.07, 11.195], [3.638, 4.963, 11.112], [0.456, 9.647, 13.334], [4.617, 9.996, 6.08], [5.6, 1.878, 5.566], [1.66, 4.864, 8.346], [2.139, 3.711, 7.314], [3.538, 7.346, 12.176], [5.969, 5.607, 11.532], [3.13, 3.492, 10.618], [2.483, 8.588, 9.284], [7.954, 4.515, 5.824], [6.676, 5.108, 10.21], [3.749, 8.804, 8.261], [10.024, 2.492, 7.245], [2.183, 3.877, 5.693], [6.415, 3.505, 9.676], [4.959, 3.397, 7.639], [0.001, 0.359, 12.335], [9.068, 3.417, 11.1], [3.728, 3.622, 5.263], [8.817, 10.15, 5.96], [9.662, 0.844, 5.228], [1.021, 2.878, 5.098], [1.15, 9.013, 8.258], [1.526, 4.971, 18.226], [7.801, 7.521, 11.476], [2.187, 6.271, 7.751], [1.378, 5.786, 12.196], [2.431, 1.56, 16.143], [5.723, 0.973, 8.038], [9.48, 8.364, 9.65], [2.866, 9.444, 10.651], [6.803, 7.678, 8.111], [1.872, 5.429, 5.284], [10.202, 9.527, 8.742], [5.679, 7.827, 6.942], [0.513, 4.556, 14.821], [5.149, 3.364, 6.011], [10.038, 2.383, 5.618], [9.385, 9.998, 7.461], [8.171, 4.303, 7.439], [5.798, 0.552, 6.456], [4.12, 2.425, 9.894], [9.48, 3.697, 8.187], [8.848, 3.365, 5.078], [10.103, 3.917, 12.235], [4.233, 8.568, 6.747], [8.046, 8.67, 10.416], [9.48, 3.004, 9.608], [7.244, 10.468, 6.077], [8.555, 5.945, 5.307], [9.135, 7.288, 6.026], [3.221, 4.338, 14.072], [5.398, 2.478, 8.858], [8.223, 7.359, 7.385], [0.26, 7.228, 6.204], [1.817, 6.752, 6.24], [8.934, 8.699, 5.225], [9.379, 0.575, 11.189], [0.994, 1.446, 23.486], [5.343, 4.933, 19.787], [3.588, 3.196, 22.401], [0.072, 8.461, 19.778], [8.837, 6.696, 22.378], [6.403, 3.187, 20.022], [2.472, 4.945, 22.106], [6.38, 6.695, 20.025], [7.717, 4.947, 22.093], [2.755, 3.29, 18.532], [4.959, 3.2, 23.875], [7.401, 10.191, 23.911], [6.253, 1.445, 23.497], [9.121, 10.21, 20.249], [3.589, 6.698, 22.398], [7.877, 3.162, 18.435], [8.835, 10.196, 22.377], [2.146, 3.194, 23.922], [10.288, 7.374, 15.883], [1.125, 6.701, 19.997], [3.83, 10.056, 20.241], [6.254, 4.946, 23.495], [10.203, 3.196, 23.853], [0.998, 4.944, 23.488], [3.861, 3.35, 20.258], [7.838, 6.765, 16.515], [2.431, 2.739, 11.873], [4.998, 1.452, 21.916], [4.999, 8.446, 21.914], [7.402, 6.696, 23.909], [2.144, 6.697, 23.915], [6.39, 10.188, 20.059], [7.718, 8.446, 22.09], [10.246, 1.45, 21.896], [6.668, 8.474, 18.244], [9.105, 3.22, 20.174], [10.246, 8.45, 21.898], [8.593, 1.956, 11.591], [6.738, 1.431, 18.248], [6.255, 8.444, 23.493], [7.846, 6.738, 18.556], [7.402, 3.197, 23.911], [0.998, 8.447, 23.486], [3.847, 6.748, 20.134], [3.587, 10.199, 22.398], [4.958, 10.199, 23.87], [9.19, 8.403, 18.386], [2.143, 10.197, 23.919], [2.718, 10.187, 18.48], [9.124, 6.633, 20.253], [5.362, 1.438, 19.824], [3.263, 2.941, 16.469], [10.204, 6.697, 23.852], [4.958, 6.698, 23.874], [1.16, 3.081, 19.825], [5.278, 8.465, 19.778], [1.457, 1.883, 14.868], [2.59, 6.73, 18.472], [10.155, 8.285, 13.021], [0.044, 4.968, 19.747], [8.835, 3.197, 22.378], [10.474, 1.456, 19.861], [2.47, 1.449, 22.103], [10.246, 4.945, 21.9], [4.065, 8.62, 18.076], [2.473, 8.45, 22.105], [4.996, 4.951, 21.915], [1.524, 8.478, 18.259], [10.202, 10.202, 23.852], [7.717, 1.446, 22.1], [8.39, 10.118, 16.496], [7.881, 10.134, 18.512], [3.039, 6.792, 16.441], [5.176, 6.79, 14.858], [9.591, 6.341, 12.212], [8.491, 3.084, 16.382], [9.274, 5.032, 18.188], [8.569, 6.238, 14.025], [7.27, 8.756, 14.318], [4.061, 4.922, 18.171], [3.15, 0.081, 16.25], [3.811, 1.459, 18.558], [6.577, 6.237, 8.996], [5.956, 7.314, 12.883], [9.8, 1.238, 16.144], [9.289, 1.392, 18.28], [9.149, 5.117, 15.906], [6.733, 4.887, 18.202], [4.227, 5.107, 15.873], [10.42, 10.046, 14.805], [1.406, 1.428, 17.486], [4.168, 8.493, 15.78], [8.816, 8.253, 15.22], [1.505, 3.728, 13.437], [1.17, 10.354, 19.835]]}, "structure_after_r2SCAN": {"cell_angstrom": [10.5, 10.5, 29.0], "elements": "O O O O O Si Si O O O O O O O Si O O Si O O O Si Si Si Si O O Si O O O Si O Si O O O O O O O Si O O O Si O Si O O Si Si O O Si O Si O O Si Si O O O Si O Si O O Si O Si Hf Hf Hf Hf Hf O O O O Hf O O Hf O Hf Hf Hf O O O O Hf O Hf O O O O O O O O O O O O O O O Hf Hf O Hf O Hf O O O Hf O Hf O O O O Hf O Hf O Hf Hf Hf O O O O O O O O O Hf O O Ho O O O O O O O O Ho Ho O Ho O Ho O O Ho U U O", "tags": "11101111001111100001111010001011000001101101100001000001001011000110000121212121212221212211122211122221221121121221221211112211111121221221221111111111111111111111111", "positions_angstrom": [[2.078, 9.278, 13.248], [2.192, 7.171, 9.968], [1.87, 4.048, 9.706], [6.349, 4.383, 5.559], [6.926, 8.882, 9.17], [3.323, 9.016, 12.18], [2.715, 6.309, 11.264], [4.624, 9.365, 13.024], [3.03, 7.819, 5.912], [0.044, 4.913, 8.29], [10.211, 0.344, 9.73], [8.248, 4.837, 10.768], [8.151, 10.128, 11.144], [3.662, 5.031, 10.907], [0.46, 9.626, 13.312], [4.617, 9.996, 6.08], [5.6, 1.878, 5.566], [1.66, 4.864, 8.346], [2.139, 3.711, 7.314], [3.635, 7.378, 12.06], [5.979, 5.564, 11.572], [3.128, 3.524, 10.582], [2.477, 8.637, 9.274], [7.954, 4.515, 5.824], [6.658, 5.112, 10.221], [3.749, 8.804, 8.261], [10.024, 2.492, 7.245], [2.183, 3.877, 5.693], [6.404, 3.504, 9.678], [4.959, 3.397, 7.639], [0.113, 0.291, 12.236], [9.084, 3.453, 11.088], [3.728, 3.622, 5.263], [8.817, 10.15, 5.96], [9.662, 0.844, 5.228], [1.021, 2.878, 5.098], [1.15, 9.013, 8.258], [1.149, 5.162, 17.827], [7.766, 7.551, 11.375], [2.187, 6.271, 7.751], [1.4, 5.886, 12.096], [2.099, 1.753, 15.819], [5.723, 0.973, 8.038], [9.48, 8.379, 9.648], [2.853, 9.493, 10.653], [6.803, 7.678, 8.111], [1.872, 5.429, 5.284], [10.202, 9.527, 8.742], [5.679, 7.827, 6.942], [0.465, 4.811, 14.676], [5.149, 3.364, 6.011], [10.038, 2.383, 5.618], [9.385, 9.998, 7.461], [8.171, 4.303, 7.439], [5.798, 0.552, 6.456], [4.1, 2.431, 9.873], [9.48, 3.697, 8.187], [8.848, 3.365, 5.078], [10.121, 4.052, 12.169], [4.233, 8.568, 6.747], [8.034, 8.728, 10.37], [9.447, 2.99, 9.599], [7.244, 10.468, 6.077], [8.555, 5.945, 5.307], [9.135, 7.288, 6.026], [3.241, 4.676, 13.801], [5.391, 2.476, 8.858], [8.223, 7.359, 7.385], [0.26, 7.228, 6.204], [1.817, 6.752, 6.24], [8.934, 8.699, 5.225], [9.447, 0.591, 11.162], [0.677, 1.658, 23.085], [5.006, 5.137, 19.403], [3.272, 3.408, 22.0], [-0.252, 8.673, 19.365], [8.52, 6.908, 21.977], [6.093, 3.407, 19.622], [2.155, 5.157, 21.705], [6.051, 6.883, 19.633], [7.4, 5.159, 21.692], [2.398, 3.497, 18.16], [4.642, 3.412, 23.474], [7.085, 10.402, 23.51], [5.937, 1.657, 23.096], [8.801, 10.402, 19.837], [3.273, 6.91, 21.998], [7.556, 3.374, 18.056], [8.518, 10.408, 21.976], [1.829, 3.406, 23.522], [10.132, 7.365, 15.717], [0.792, 6.909, 19.588], [3.517, 10.268, 19.833], [5.937, 5.158, 23.094], [9.887, 3.408, 23.452], [0.681, 5.156, 23.087], [3.544, 3.542, 19.862], [7.617, 6.908, 16.158], [2.478, 2.844, 11.906], [4.682, 1.664, 21.515], [4.682, 8.658, 21.514], [7.086, 6.908, 23.508], [1.828, 6.908, 23.514], [6.059, 10.409, 19.653], [7.401, 8.658, 21.69], [9.929, 1.662, 21.496], [6.378, 8.672, 17.873], [8.782, 3.414, 19.79], [9.93, 8.662, 21.497], [8.727, 1.982, 11.658], [6.407, 1.646, 17.843], [5.938, 8.656, 23.092], [7.517, 6.931, 18.188], [7.085, 3.409, 23.51], [0.681, 8.659, 23.085], [3.516, 6.974, 19.724], [3.27, 10.411, 21.997], [4.641, 10.411, 23.469], [8.892, 8.605, 17.918], [1.826, 10.409, 23.518], [2.412, 10.374, 18.098], [8.803, 6.872, 19.846], [5.03, 1.659, 19.42], [2.887, 3.172, 16.052], [9.888, 6.909, 23.452], [4.641, 6.91, 23.474], [0.84, 3.293, 19.465], [4.949, 8.667, 19.368], [1.105, 2.051, 14.547], [2.244, 6.921, 18.061], [10.117, 8.299, 12.979], [-0.28, 5.17, 19.373], [8.518, 3.409, 21.977], [10.164, 1.662, 19.474], [2.154, 1.66, 21.702], [9.929, 5.156, 21.499], [3.753, 8.83, 17.65], [2.156, 8.662, 21.704], [4.68, 5.163, 21.514], [1.207, 8.686, 17.865], [9.885, 10.414, 23.451], [7.401, 1.658, 21.699], [8.121, 10.373, 16.128], [7.548, 10.363, 18.136], [2.741, 6.93, 16.045], [5.053, 7.031, 14.778], [9.541, 6.414, 12.105], [8.266, 3.274, 16.015], [8.895, 5.2, 17.858], [8.306, 6.273, 13.761], [7.309, 8.898, 14.021], [3.676, 5.131, 17.836], [2.817, 0.292, 15.897], [3.482, 1.68, 18.148], [6.549, 6.257, 9.013], [6.086, 7.283, 12.916], [9.512, 1.466, 15.809], [8.961, 1.611, 17.903], [8.987, 5.269, 15.613], [6.334, 5.084, 17.74], [4.137, 5.358, 15.68], [10.406, 10.1, 14.752], [1.066, 1.67, 17.141], [3.754, 8.682, 15.315], [8.73, 8.428, 15.129], [1.511, 3.938, 13.374], [0.85, 10.558, 19.435]]}, "notes_on_the_results": {"known_limit": "Where our DFT code holds a lanthanide's 4f shell in the core, it uses pslibrary's PAW files with an added f projector. That projector was set by agreement with VASP, so a repeat in VASP isn't wholly independent. "}, "run_times": ["melt and quench of 2 cells with the learned potential PET-MAD, 64 runs (167 atoms): 2,405 to 5,706 s each on 4 vCPUs (AMD EPYC, Intel Xeon).", "r²SCAN relaxation in our DFT code, 128 runs (167 atoms): 357 to 2,439 s each on 16 vCPUs (AMD EPYC, Intel Xeon).", "HSE06 single point in our DFT code, 4 runs (167 atoms): 671 to 1,507 s each on 16 vCPUs (AMD EPYC, Intel Xeon)."]}